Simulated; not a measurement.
{"formula": "CaGeVO5", "space_group": "C2/c", "property": "refractive index and optical absorption", "method": {"name": "r²SCAN+U by independent particles, moved to HSE06's gap, without excitons, local fields, phonons or spin–orbit coupling", "program": "dft", "known_error": "We have no test on magnets, and in our tests on 54 other crystals with direct gaps over 1.2 eV, it missed the refractive index measured below the gap by 3% on average."}, "notes": ["HSE06 can hold up moments and open a false gap in a compound that is really a metal, as many with one d electron or a mixed valence are.", "The onsets share the error of HSE06's gap. In our tests on seven magnetic oxides of Ti or V, HSE06's gap was 0.9 to 2.2 eV wider than the measured one.", "The remaining notes are on the crystal's structure and ground state.", "r²SCAN+U can choose the wrong magnetic order, or give one to a crystal that really has none.", "A U can give moments to a compound with one d electron that really has none, as it does the metal SrVO₃, and VO₂, whose ions really pair."], "caution": "Some of these results are doubtful; see the notes after them.", "structure": {"cell": {"a": 6.646, "b": 8.853, "c": 7.005, "beta": 113.39}, "sites": [["Ca", "4e", 0, 0.3284, 0.25], ["Ge", "4e", 0, 0.6831, 0.25], ["V", "4a", 0, 0, 0], ["O", "4e", 0, 0.0596, 0.25], ["O", "8f", 0.1081, 0.2069, 0.6053], ["O", "8f", 0.1898, 0.4426, 0.9208]], "relaxed_in": "r²SCAN+U (U = 1 eV on V)", "starting_structure": "a calculated one from the Alexandria database"}, "values": {"refractive_index_at_long_wavelengths": 2.04, "electronic_permittivity": 4.14, "refractive_index_at_589_nm": 2.12, "refractive_index_at_589_nm_by_polarisation": {"perpendicular to the bc plane": 1.99, "along b": 1.99, "along c": 2.35}, "birefringence_at_long_wavelengths": 0.282, "birefringence_at_589_nm": 0.368, "abbe_number": null, "onset_of_direct_absorption_at_1_per_μm_eV": 2.72, "onset_above_band_gap_eV": 0.31, "onset_of_direct_absorption_at_10_per_μm_eV": 4.15, "direct_absorption_at_589_nm_per_μm": 0, "efficiency_of_an_ideal_solar_cell_0.5_μm_thick_by_direct_absorption_percent": 8.0}, "ground_state": {"method": "r²SCAN+U", "program": "dft", "energy_above_hull_meV_per_atom": 13, "magnetic_order": "antiferromagnetic"}, "notes_on_the_results": {"notes": ["Every transition is moved up by 1.53 eV, which makes the least direct gap 2.43 eV, as in HSE06. That is also its band gap, to within 0.02 eV.", "The transition across r²SCAN+U's least direct gap is forbidden or nearly so: its Kane energy 2|p|²/m is under 0.01 eV. The first transition at that point whose mean Kane energy is 1 eV or more lies 2.29 eV higher.", "Some polarisation reaches 1 per μm at 2.68 eV, and at 4.04 eV all of them do, a spread of 1.35 eV. The first polarisation lies at 9° from c and the last along b, 90° apart. In between, the strongest absorption falls back to 1.3 per μm, at 3.79 eV.", "Up to 9 eV, the mean ε₂, smoothed by 0.1 eV, has peaks of 0.56 at 2.9 eV, 2.9 at 4.4 eV, 3.6 at 5.2 eV and 4.0 at 7.8 eV.", "The mean index rises by 0.0958 from 656 to 486 nm, for an Abbe number of 11.7, which doesn't count, since the crystal absorbs at or near those wavelengths.", "Sunlight (AM1.5G) offers 7.3 mA/cm² above the band gap of 2.41 eV, of which a film 500 nm thick on a mirror, with no reflection at its front, absorbs 4.1. With only the radiative loss of a perfect absorber with that gap, a film's efficiency would be 8.0%. That is as uncertain as the absorption near the edge.", "The shift exceeds the gap that it corrects, so the strength of the absorption near the edge is uncertain. Where that absorption is strong, the index is uncertain too, even at long wavelengths. In a magnet one shift for all transitions is crude, and those within an ion's own shell, which colour many such crystals, are missing."]}, "run_times": {"this_property": ["HSE06 single point with band energies (32 atoms, 24 k-points, bands at 6 k-points, spin-polarised): 1.8 min on 16 vCPUs (AMD EPYC).", "r²SCAN+U single point with independent-particle optics (32 atoms, 120 k-points, 60-point k-mesh for the optics, 260 bands, k·p interpolation between the k-points, spin-polarised): 2.0 min on 16 vCPUs (AMD EPYC).", "r²SCAN+U single point with independent-particle optics (32 atoms, 120 k-points, 1 k-point for the optics, 80 empty bands, spin-polarised): 66 s on 16 vCPUs (AMD EPYC).", "Together these used 78 vCPU-minutes."]}}